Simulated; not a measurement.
{"title": "SF₆ breaking its S–F bond, on bare Ru(10-10)", "sort": "an etchant's dissociation", "process": "chemical etching, by neutral molecules or atoms in a vacuum, with no ions, light or solvent", "equation": "the surface + SF₆(g) → 2 F (each on 2 Ru) + SF₄ (on 1 Ru), where S65–F67 is stretched by over a fifth, where the SF₄ is held only through its F, with no bond from its S to the surface", "notation": "A star marks an atom that is bound to the rest of the solid, a dot a dangling bond, and (g) one molecule or atom in the gas.", "surface": "bare Ru(10-10).", "molecules": ["SF₆, sulfur hexafluoride"], "series": [{"series": "A molecule breaks one of its bonds on a bare surface (the surface: bare Ru(10-10))", "what_changes": "the etchant", "here": "SF₆"}, {"series": "A molecule breaks one of its bonds on a bare surface (the etchant: SF₆)", "what_changes": "the surface and its site", "here": "bare Ru(10-10)"}], "method": {"slab": "The slab was cut from the bulk crystal, with 8 atomic layers. The lowest 4 are held at the bulk's places. For this record DFT relaxed all but the 32 held atoms of the slab's 64 (Ru₆₄), in a periodic cell of 10.79 by 10.07 Å at 122° (0.92 nm²) that is 25 Å high.", "dft": "Plane-wave PAW DFT, with a cutoff of 570 eV (around which the plane waves fade out), a 3×3 mesh of k-points centred on Γ, Gaussian smearing of 0.2 eV and a dipole correction. Each gas is one molecule in a box, at the same cutoff. Structures were converged on r²SCAN+rVV10's own forces, to 0.03 eV/Å unless a doubt says otherwise, by our optimiser, in which a learned potential only chooses the next point. Each energy is then a single point with a search for lower electronic states, magnetic ones included. The values in rev-vdW-DF2 and RPBE are such single points on r²SCAN+rVV10's structures, and not those methods' own minima or saddles. RPBE has no dispersion term, so can put a state that dispersion binds, as it does a large adsorbed molecule, far too high.", "search": "Paths were searched with the potential PET-MAD (PET-MAD-S 1.6, learned from r²SCAN without spin), with D3(BJ) added. From 6 choices of reacting atoms it relaxed 106 poses with the bonds half made, tried to climb from 14 of them to saddles, and drove the bonds from 10 other starts, and found 7 paths, repeats included. The choices were of these sorts: with only F drawn to Ru; with F drawn to Ru and S to Ru. 6 of the lowest paths were then tried in DFT. The record gives one that runs downhill from the gas if there is one, and otherwise the lowest, preferring those without side reactions. Each saddle has a negative curvature in DFT, and was followed down on both sides. A lower path, or another reaction altogether, may exist. Any barrier between the gas and the path's start wasn't searched for in DFT. Beside those counts, a second search from 23 new starts, with another learned potential, offered DFT one further path. The path that is given came from it. The lowest product was sought from poses of the whole gas, and then by 786 relaxations in another learned potential, with the fragments set down at random sites or as in like cases' products. DFT relaxed 7 of the forms that those searches gave, and 1 more, built by rule from this or like cases' products. The times that are listed leave out those searches' runs on the potentials.", "zero_point_terms": "They are harmonic, from the vibrations of 9 atoms at and around the reacting bonds, with all the others held."}, "known_errors": ["This sort of step hasn't been checked against measurements. Where 17 saddles from the same search were set against experiments, mostly for small molecules on silicon and metals, r²SCAN+rVV10's energy from the gas was off by 0.38 eV on average (70% of their mean size), and too low in 16. In a related check of 14 measured bonds of H, O, Cl and I atoms to metals, r²SCAN+rVV10 overbound by a mean 12% (28% in the four with a halogen), where RPBE erred by 5%.", "In a random 44 steps with a whole barrier, a harder search from another seed moved that by a mean 0.04 eV (3%), and lowered no highest saddle by over 0.05 eV, but in two it found only a barrier 0.3 or 0.5 eV (5 or 48%) higher. Of eight with a partial or stray path, it lowered one by 1.05 eV (75% of those barriers' mean). Of 11 with no barrier, it gave a saddle in one. ", "Energies are electronic ones, extrapolated to no smearing, with no zero-point, thermal or entropy terms and no spin–orbit coupling. They hold for this slab and coverage, and the slab's size wasn't varied for this case."], "doubts": ["Some of these results are doubtful; see the notes after them."], "reacting_bonds": {"mechanism_searched": "One S–F bond parts. The halves were drawn towards open atoms of the surface, but are free to end anywhere, or to part further.", "site_and_mechanism": "with F drawn to Ru and S to Ru", "bonds_to_break": ["F66–S65"], "pairs_that_the_search_drew_together": ["Ru49–F66", "Ru57–S65"]}, "outcome": "One saddle was found on the path. The lowest product found in which three of the gas's bonds have parted is 3 F (each on 2 Ru) + SF₃ (on 1 Ru). DFT also met a lower product, in which more of the gas's bonds have parted, for a reaction energy of -6.05 eV in r²SCAN+rVV10. A separate search gave no usable product with just one of the gas's bonds parted.", "values": [{"quantity": "barrier", "definition": "The energy of the saddle less that of the path's start.", "eV": {"r²SCAN+rVV10": 0.14, "rev-vdW-DF2": -0.08, "RPBE": 0.05}, "agreement": "The slab's 2 methods with dispersion disagree on the sign, and span 0.22 eV, or 157% of r²SCAN+rVV10's value.", "zero_point_term_to_add_eV": {"r²SCAN+rVV10": -0.1}}, {"quantity": "saddle's energy from the gas", "definition": "The energy of the saddle less that of the reactants apart. It's negative where the saddle lies below the gas's level.", "eV": {"r²SCAN+rVV10": -0.2, "rev-vdW-DF2": -0.28, "RPBE": 0.31}, "agreement": "The slab's 2 methods with dispersion agree on the sign, and span 0.08 eV, or 40% of r²SCAN+rVV10's value. RPBE, without dispersion, has the opposite sign to r²SCAN+rVV10.", "zero_point_term_to_add_eV": {"r²SCAN+rVV10": -0.11}}, {"quantity": "reverse barrier", "definition": "The energy of the saddle less that of the path's end.", "eV": {"r²SCAN+rVV10": 3.08, "rev-vdW-DF2": 3.11, "RPBE": 2.79}, "agreement": "The slab's 2 methods with dispersion span 0.03 eV, or 1% of r²SCAN+rVV10's value.", "zero_point_term_to_add_eV": {"r²SCAN+rVV10": 0.06}}, {"quantity": "largest rise", "definition": "Each method's own largest rise from one state to a later one, between the reactants and the products, among the states that it calculated. In r²SCAN+rVV10 it's from the path's start to the saddle.", "eV": {"r²SCAN+rVV10": 0.14, "rev-vdW-DF2": 0.0, "RPBE": 0.31}, "agreement": "The slab's 2 methods with dispersion span 0.14 eV, or 100% of r²SCAN+rVV10's value.", "zero_point_term_to_add_eV": {"r²SCAN+rVV10": -0.1}}, {"quantity": "adsorption energy", "definition": "The energy of the path's start less that of the reactants apart. It's negative where the gas binds, before it reacts. Only places near the reacting sites were searched.", "eV": {"r²SCAN+rVV10": -0.34, "rev-vdW-DF2": -0.2, "RPBE": 0.26}, "agreement": "The slab's 2 methods with dispersion agree on the sign, and span 0.14 eV, or 41% of r²SCAN+rVV10's value. RPBE, without dispersion, has the opposite sign to r²SCAN+rVV10.", "zero_point_term_to_add_eV": {"r²SCAN+rVV10": 0.0}}, {"quantity": "reaction energy", "definition": "The energy of the path's end less that of the reactants apart. It's negative where the step releases energy. The product is the minimum in which this path ends, and may not be the lowest.", "eV": {"r²SCAN+rVV10": -3.28, "rev-vdW-DF2": -3.38, "RPBE": -2.48}, "agreement": "The slab's 2 methods with dispersion agree on the sign, and span 0.10 eV, or 3% of r²SCAN+rVV10's value. RPBE, without dispersion, has the same sign as r²SCAN+rVV10.", "zero_point_term_to_add_eV": {"r²SCAN+rVV10": -0.16}}, {"quantity": "reaction energy to the lowest product found", "definition": "The energy of a further splitting, to the lowest product of a separate search over sites and conformers, which a learned potential proposed and DFT relaxed. No path to that product was calculated. This case's series take this value. In it S65 is bonded to F71, F70, F69 and Ru59; F66 is bonded to Ru63 and Ru57; F67 is bonded to Ru64 and Ru58; F68 is bonded to Ru60 and Ru62.", "eV": {"r²SCAN+rVV10": -5.06, "rev-vdW-DF2": -4.99, "RPBE": -4.16}, "agreement": "The slab's 2 methods with dispersion agree on the sign, and span 0.07 eV, or 1% of r²SCAN+rVV10's value. RPBE, without dispersion, has the same sign as r²SCAN+rVV10."}], "rate_constants": {"about": "log₁₀ of rates in s⁻¹ over one saddle at one site, by harmonic transition-state theory. Each takes its method's energies, and r²SCAN+rVV10's quantum vibrations of the atoms that the zero-point terms cover, with those under 50 cm⁻¹ raised to that. The spread is that of the methods with dispersion. It isn't the whole error, since tunnelling, other paths, anharmonic motion and the other atoms' entropy are left out. None is given where a barrier is too low for the theory, or from a molecule that the method binds by under 3kT. They haven't been checked against measurements, and aren't rates of growth or etching.", "tables": [{"of": "Backwards from the path's end over the saddle.", "rates": [{"celsius": 25, "log10_per_second": {"r²SCAN+rVV10": -41.2, "rev-vdW-DF2": -41.6, "RPBE": -36.3}, "spread_in_decades": 0.4}, {"celsius": 250, "log10_per_second": {"r²SCAN+rVV10": -18.6, "rev-vdW-DF2": -18.8, "RPBE": -15.8}, "spread_in_decades": 0.2}, {"celsius": 600, "log10_per_second": {"r²SCAN+rVV10": -6.6, "rev-vdW-DF2": -6.8, "RPBE": -4.9}, "spread_in_decades": 0.2}]}]}, "notes": ["In rev-vdW-DF2 the atoms' moments differ much from r²SCAN+rVV10's in the surface before the step, the path's start, the saddle and the path's end.", "In RPBE the atoms' moments differ much from r²SCAN+rVV10's in the surface before the step, the path's start, the saddle and the path's end."], "states": {"about": "All of these are r²SCAN+rVV10's, unless a key names another method. An atom's number is its place in the cell, and a bonded neighbour is any atom within about 1.3 times the sum of the covalent radii, which at a saddle can be a mere contact. Energies count from the surface before the step, with any arriving gas far away. An imaginary wavenumber is from DFT's curvature along a direction that the optimiser's model gave, so its size is a lower limit. Atoms' moments are Hirshfeld's. Where a molecule has no bound empty level, its LUMO is a state of its box. A d band's centre is taken from 10 eV below the Fermi level to 5 eV above. The dipole is the whole cell's, and is positive where its positive end is on top.", "in_order": [{"state": "the surface before the step", "is": "a minimum", "bonded_neighbours_Å": {"Ru49": "10 Ru at 2.61 to 2.70", "Ru57": "8 Ru at 2.60 to 2.70"}, "bader_charges_e": {"Ru49": -0.03, "Ru57": -0.05}, "moments_muB": {"cell": 0.0, "Ru49": 0.0, "Ru57": 0.77}, "work_function_eV": 4.86, "d_band_centres_from_the_fermi_level_eV": {"Ru49": -1.85, "Ru57": -1.68}, "cell's_moment_by_method_muB": {"r²SCAN+rVV10": 0.0, "rev-vdW-DF2": 0.0, "RPBE": 0.0}, "dipole_e_Å": 0.01}, {"state": "the arriving gas", "is": "a molecule of SF₆", "lengths_Å": {"F66–S65": 1.57}, "bonded_neighbours_Å": {"S65": "F67 1.57, F71 1.57, F69 1.57, F70 1.57, F66 1.57, F68 1.57", "F66": "S65 1.57"}, "bader_charges_e": {"S65": 4.15, "F66": -0.69}, "homo_lumo_gap_eV": {"r²SCAN+rVV10": 8.23}}, {"state": "the path's start", "is": "a minimum", "energy_eV": -0.34, "lengths_Å": {"F66–S65": 1.6, "Ru49–F66": 4.2, "Ru57–S65": 3.98}, "bonded_neighbours_Å": {"Ru49": "10 Ru at 2.60 to 2.70", "Ru57": "8 Ru at 2.59 to 2.71", "S65": "F71 1.57, F70 1.57, F69 1.57, F68 1.57, F67 1.59, F66 1.60", "F66": "S65 1.60"}, "bader_charges_e": {"Ru49": -0.03, "Ru57": 0.01, "S65": 4.1, "F66": -0.71, "sum over the atoms from the gas": -0.07}, "moments_muB": {"cell": -0.03, "Ru49": 0.0, "Ru57": 0.62, "S65": 0.0, "F66": 0.01}, "work_function_eV": 4.49, "dipole_e_Å": 0.2}, {"state": "the saddle", "is": "a saddle", "energy_eV": -0.2, "lengths_Å": {"F66–S65": 1.72, "Ru49–F66": 3.96, "Ru57–S65": 3.75}, "imaginary_wavenumber_per_cm": 373, "bonded_neighbours_Å": {"Ru49": "10 Ru at 2.60 to 2.70", "Ru57": "F66 2.31, 8 Ru at 2.59 to 2.73", "S65": "F70 1.57, F71 1.58, F68 1.60, F69 1.60, F66 1.72, F67 1.72", "F66": "S65 1.72, Ru57 2.31"}, "bader_charges_e": {"Ru49": -0.03, "Ru57": 0.1, "S65": 3.54, "F66": -0.61, "sum over the atoms from the gas": -0.34}, "moments_muB": {"cell": 0.0, "Ru49": 0.0, "Ru57": 0.55, "S65": 0.0, "F66": 0.01}, "work_function_eV": 4.76, "dipole_e_Å": 0.06, "other_bonds_since_the_reactants": "Ru59–F67 formed"}, {"state": "the path's end", "is": "a minimum", "energy_eV": -3.28, "lengths_Å": {"F66–S65": 3.12, "Ru49–F66": 3.25, "Ru57–S65": 3.29}, "bonded_neighbours_Å": {"Ru49": "10 Ru at 2.58 to 2.71", "Ru57": "F66 2.13, 8 Ru at 2.60 to 2.77", "S65": "F68 1.55, F71 1.56, F70 1.58, F67 2.02", "F66": "Ru63 2.12, Ru57 2.13"}, "bader_charges_e": {"Ru49": 0.01, "Ru57": 0.17, "S65": 2.6, "F66": -0.67, "sum over the atoms from the gas": -1.41}, "moments_muB": {"cell": 0.41, "Ru49": 0.0, "Ru57": 0.54, "S65": 0.01, "F66": 0.0}, "work_function_eV": 5.01, "dipole_e_Å": -0.06, "other_bonds_since_the_reactants": "Ru57–F66, Ru59–F67, Ru60–F69, Ru62–F69 and Ru63–F66 formed, and S65–F69 parted"}]}, "structures": {"about": "Positions in Å of the reacting groups and the atoms that hold them, with the vacuum along +z. The minima and saddles are r²SCAN+rVV10's. The slab is periodic in its plane, so two bonded atoms may be printed a cell apart.", "the path's start": "Ru49 4.04 5.31 13.01; Ru57 5.39 7.44 13.69; Ru59 8.10 7.44 13.69; Ru60 5.39 11.69 13.70; Ru62 8.09 11.69 13.70; Ru63 2.69 7.44 13.69; S65 6.67 7.76 17.44; F66 5.57 7.31 16.37; F67 7.82 7.33 16.43; F68 6.67 6.31 18.04; F69 6.67 9.20 16.82; F70 5.52 8.18 18.43; F71 7.76 8.20 18.48", "the saddle": "Ru49 4.04 5.31 13.01; Ru57 5.38 7.44 13.70; Ru59 8.11 7.44 13.70; Ru60 5.39 11.69 13.70; Ru62 8.09 11.69 13.70; Ru63 2.69 7.44 13.69; S65 6.74 7.75 17.18; F66 5.54 7.42 16.01; F67 7.95 7.42 16.00; F68 6.74 6.21 17.58; F69 6.74 9.29 16.71; F70 5.61 8.05 18.23; F71 7.88 8.05 18.24", "the path's end": "Ru49 4.03 5.27 12.99; Ru57 5.34 7.43 13.73; Ru59 8.11 7.44 13.76; Ru60 5.43 11.69 13.72; Ru62 8.06 11.68 13.72; Ru63 2.73 7.44 13.73; S65 6.54 9.03 16.34; F66 4.02 7.45 15.40; F67 8.20 8.02 15.76; F68 6.21 7.69 17.05; F69 6.78 11.42 15.43; F70 5.24 9.73 16.90; F71 7.45 9.60 17.48"}, "notes_on_the_results": {"doubts": ["In r²SCAN+rVV10 this slab is slightly lower with weak magnetic moments, which are probably an artefact of the functional.", "By the path's end, S65–F69 parted too. The search didn't ask for that, and the energies include it.", "The program warned of the electronic state or energy of the path's start (unconfirmed state)."]}, "run_times": ["search for the step's paths with the learned potential PET-MAD and D3(BJ) (71 atoms): 2,345 s on 16 vCPUs (AMD EPYC).", "starts for a second search with the learned potential PET-MAD and D3(BJ) (71 atoms): 216 s on 8 vCPUs (Intel Xeon).", "searches for saddles and their ends with a learned potential, and not DFT (71 atoms): 127 s on one shared H100.", "single points on a second search's paths with the learned potential PET-MAD and D3(BJ) (71 atoms): 32 s on 4 vCPUs (AMD EPYC).", "r²SCAN+rVV10 relaxation, with the learned potential PET-MAD choosing the steps, 13 runs (64 to 71 atoms): 124 to 3,142 s each on 16 vCPUs (AMD EPYC, AMD EPYC 9755, Intel Xeon, Intel Xeon 6975P-C).", "r²SCAN+rVV10 single point, with a search for lower electronic states, 16 runs (64 to 71 atoms): 2,446 to 5,207 s each on 16 vCPUs (AMD EPYC, AMD EPYC 9755, Intel Xeon, Intel Xeon 6975P-C).", "r²SCAN+rVV10 relaxation of a molecule in the DFT code, with the learned potential PET-MAD choosing the steps (7 atoms): 19 s on 8 vCPUs (AMD EPYC).", "r²SCAN+rVV10 single point of a molecule in the DFT code, with a search for lower electronic states (7 atoms): 17 s on 8 vCPUs (AMD EPYC).", "r²SCAN+rVV10 search for saddles and their ends in the DFT code, with the learned potential PET-MAD choosing the steps (71 atoms): 43,639 s on 16 vCPUs (Intel Xeon).", "rev-vdW-DF2 single point, with a search for lower electronic states, 2 runs (64 to 71 atoms): 720 to 796 s each on 16 vCPUs (AMD EPYC 9755, Intel Xeon).", "RPBE single point, with a search for lower electronic states, 2 runs (64 to 71 atoms): 540 to 589 s each on 16 vCPUs (Intel Xeon, Intel Xeon 6975P-C).", "rev-vdW-DF2 single point of a molecule in the DFT code, with a search for lower electronic states (7 atoms): 13 s on 8 vCPUs (AMD EPYC).", "RPBE single point of a molecule in the DFT code, with a search for lower electronic states (7 atoms): 8 s on 8 vCPUs (AMD EPYC).", "rev-vdW-DF2 single points on 3 structures in the DFT code, with a search for lower electronic states (71 atoms): 2,296 s on 16 vCPUs (Intel Xeon).", "RPBE single points on 3 structures in the DFT code, with a search for lower electronic states (71 atoms): 2,085 s on 16 vCPUs (Intel Xeon).", "r²SCAN+rVV10 force constants by finite differences in the DFT code, 4 runs (64 to 71 atoms): 3,483 to 6,274 s each on 16 vCPUs (AMD EPYC, Intel Xeon).", "r²SCAN+rVV10 force constants by finite differences in the DFT code (7 atoms): 94 s on 8 vCPUs (AMD EPYC)."]}